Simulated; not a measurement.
{"compound": "Ta(C5H15N2Si)2Cl3", "formula": "C10H30Cl3N4Si2Ta", "g_per_mol": 549.8, "ligands_with_charges_guessed_from_their_bond_lengths": {"C5H15N2Si": "CN(C)[N-][Si](C)(C)C, bound by 2 N", "Cl": "[Cl-], bound by 1 Cl"}, "crystal": "The start is a measured structure (at 193 K, Gaess et al., 2007, doi:10.1021/ic062435e; COD 4333210). As it's used here, it's in P2_1/c and is made of molecules, with 8 C10H30Cl3N4Si2Ta in a primitive cell.", "method": "Plane-wave PAW DFT in VASP 6.6.1, at 520 eV, without spin–orbit coupling. rev-vdW-DF2 relaxed the crystal, with its cell and in its starting symmetry unless a mode at Γ proved clearly unstable, and the free molecule. r²SCAN-D4, r²SCAN+rVV10 and, in all but the dearest crystals, PBE0-D4 are single points on those structures. The compound is taken to stay this crystal and to evaporate whole: melting, other crystal forms, the loss of a ligand and decomposition weren't calculated, so a value doesn't show that it can be sublimed. Each molecule is in a cube that keeps it over 9 Å from its images, with a dipole correction. The crystal's k-mesh is 2×1×1 for its energies, in a primitive cell of 10.3×20.4×20.3 Å, and repeats over at least 10.5 Å for its relaxation. PBE0's exact exchange is cut off at 7 Å in both phases. No larger or smaller molecule was tried in the vapour. Its vibrations weren't calculated, so it has no vapour pressure, and the crystal's stability is untested.", "known_errors": ["In a check against measurements, rev-vdW-DF2 met our marks for enthalpies and temperatures, but missed our mark for changes between like compounds. They're mostly halides, carbonyls, cyclopentadienyls and β-diketonates, with no amide or alkoxide. Some vibrations, single points and gases' shapes were redone after its first scores.", "On 69 measured crystals the enthalpy's mean error was 13% in rev-vdW-DF2, 13% in r²SCAN-D4, 19% in r²SCAN+rVV10 and 11% in PBE0-D4, with biases of +8%, +3%, +17% and +3%. Part of that is the measurements', as two of one compound differ by 13% on average, in the 39 that have several. In rev-vdW-DF2 the change between 92 like pairs was off by 14 kJ/mol (81% of its mean size), with the right sign in 40 of the 53 changes of 10 kJ/mol or more.", "On 29, the kelvins at which a measured pressure is reached were off by 8%, 12%, 8% and 12%, in that order of methods, and the pressures by a mean 1.0, 1.6, 1.0 and 1.7 powers of ten. For the 16 metal-organics, hypothetical packings included, log10 of the calculated pressure over the measured one averaged +1.2, +1.9, +0.1 and +2.4, and 9 M(acac)3's entropies of sublimation were 12 to 20% too high, which r²SCAN+rVV10's high enthalpies offset.", "Hypothetical packings were off by 24% in 25 enthalpies and 15% in 6 temperatures, in rev-vdW-DF2. The worst temperature, ZrBr4's, was off by -44%.", "A second DFT program, our DFT code, repeated 44 early crystals' static energies on the same structures. It differed by a mean 1.5% in r²SCAN+rVV10, but was always lower in rev-vdW-DF2: by 4 to 7% for compounds with carbon, and by up to 18% for halides.", "In small crystals, 680 eV (six tested) or finer grids (five) moved the static energies by 0.6% at most. Another 3 Å on the least vacuum and the mesh's least repeat (eleven) moved them by up to 0.3%, or 2% in SbI3. A larger cell for the vibrations moved six crystals' entropies by up to 1.6%, and their lowest optical modes by up to 7%, but in 39 whose first cell had forces of over 0.04 eV/Å it moved the entropy by up to 6%, and in 17 of those a low mode by 10 to 58%. ", "For a random 30 early molecules of over 35 atoms, a longer search of the gas's shapes, from another seed, gained at most 0.6 kJ/mol (0.3% of the static energy). "], "spin": {"net_unpaired_electrons": "0", "about": "No other spin of the crystal's own molecule was calculated."}, "sublimation": [{"change": "Ta(C5H15N2Si)2Cl3, crystal → Ta(C5H15N2Si)2Cl3, gas", "static_energy_kJ_per_mol": {"rev-vdW-DF2": 139.5, "r²SCAN-D4": 120.7, "r²SCAN+rVV10": 139.8, "PBE0-D4": 120.1, "range": "19.7 kJ/mol, 15% of their mean size"}, "enthalpy_at_298_K_kJ_per_mol_guessed_as_2RT_less": {"rev-vdW-DF2": 134.6, "r²SCAN-D4": 115.8, "r²SCAN+rVV10": 134.8, "PBE0-D4": 115.2, "range": "19.6 kJ/mol, 16% of their mean size"}}], "parts_of_the_first_static_energy_kJ_per_mol": {"parting_the_rigid_molecules_in_rev-vdW-DF2": 151.9, "their_relaxing_in_the_gas_in_rev-vdW-DF2": -12.4, "the_D4_term_of_r²SCAN-D4": 74.5, "the_D4_term_of_PBE0-D4": 120.5}, "in_rev-vdW-DF2": {"mean_bonds_Å": {"measured": {"Ta–Cl": 2.428, "Ta–N": 2.072}, "relaxed_crystal": {"Ta–Cl": 2.439, "Ta–N": 2.104}, "gas": {"Ta–Cl": 2.425, "Ta–N": 2.109}}, "crystal": {"density_g_per_cm3": 1.781, "short_contacts_between_molecules_Å": {"Cl···H": 2.76, "H···H": 2.15, "C···H": 2.84}, "space_group": "P2_1/c", "hall_symbol": "-P 2ybc", "cell_Å_and_degrees": [20.337, 10.299, 24.393, 90.0, 126.61, 90.0], "fractional_sites": "Ta 0.9596 0.6870 0.1240; Ta 0.4570 0.1882 0.8309; Cl 0.9008 0.6633 0.1862; Cl 0.0888 0.7028 0.2390; Cl 0.0468 0.7061 0.0872; Cl 0.3917 0.1490 0.7099; Cl 0.5824 0.2089 0.8391; Cl 0.5466 0.2266 0.9532; Si 0.7932 0.4634 0.0072; Si 0.8300 0.9009 0.9780; Si 0.3023 0.9543 0.7988; Si 0.3290 0.3998 0.8499; N 0.8903 0.5393 0.0663; N 0.8914 0.8298 0.0609; N 0.9677 0.4735 0.1121; N 0.9375 0.8981 0.1252; N 0.3956 0.0372 0.8296; N 0.3862 0.3286 0.8241; N 0.4748 0.9784 0.8593; N 0.4281 0.3960 0.8015; C 0.9750 0.3841 0.1632; C 0.9977 0.4100 0.0767; C 0.8866 0.9604 0.1423; C 0.0026 0.9880 0.1386; C 0.7787 0.3226 0.0479; C 0.7844 0.4054 0.9303; C 0.7157 0.5930 0.9838; C 0.7275 0.9452 0.9564; C 0.8262 0.7754 0.9206; C 0.8786 0.0523 0.9744; C 0.5137 0.9248 0.9284; C 0.4802 0.8839 0.8164; C 0.3734 0.4494 0.7320; C 0.4907 0.4929 0.8487; C 0.3027 0.9015 0.8726; C 0.2879 0.8083 0.7465; C 0.2190 0.0744 0.7432; C 0.3259 0.2683 0.9015; C 0.2267 0.4525 0.7719; C 0.3823 0.5454 0.9060; H 0.9451 0.4260 0.1844; H 0.0406 0.3697 0.2042; H 0.9473 0.2891 0.1401; H 0.9860 0.4731 0.0356; H 0.9658 0.3164 0.0550; H 0.0639 0.3924 0.1133; H 0.9254 0.9878 0.1965; H 0.8387 0.8931 0.1319; H 0.8587 0.0496 0.1116; H 0.0358 0.9447 0.1206; H 0.0448 0.0031 0.1941; H 0.9761 0.0823 0.1134; H 0.7907 0.3482 0.0970; H 0.8182 0.2396 0.0569; H 0.7146 0.2891 0.0126; H 0.7916 0.4851 0.9042; H 0.7226 0.3637 0.8943; H 0.8293 0.3297 0.9422; H 0.7419 0.6696 0.0229; H 0.6634 0.5499 0.9799; H 0.6917 0.6373 0.9341; H 0.6922 0.8581 0.9500; H 0.6914 0.0028 0.9090; H 0.7343 0.0058 0.9968; H 0.8867 0.7286 0.9471; H 0.8119 0.8221 0.8739; H 0.7797 0.7001 0.9047; H 0.8779 0.1326 0.0038; H 0.8426 0.0850 0.9207; H 0.9422 0.0378 0.9921; H 0.5029 0.9906 0.9575; H 0.5800 0.9162 0.9543; H 0.4879 0.8280 0.9247; H 0.4545 0.7894 0.8159; H 0.5453 0.8703 0.8387; H 0.4473 0.9201 0.7640; H 0.3278 0.3762 0.6981; H 0.4102 0.4762 0.7143; H 0.3433 0.5381 0.7325; H 0.4613 0.5859 0.8449; H 0.5314 0.5084 0.8336; H 0.5261 0.4561 0.9011; H 0.3551 0.8386 0.9086; H 0.2462 0.8460 0.8527; H 0.3044 0.9842 0.9021; H 0.2983 0.8300 0.7081; H 0.2239 0.7757 0.7197; H 0.3282 0.7274 0.7785; H 0.2157 0.1519 0.7726; H 0.1608 0.0199 0.7154; H 0.2262 0.1187 0.7060; H 0.3422 0.1743 0.8914; H 0.2649 0.2608 0.8902; H 0.3711 0.2892 0.9563; H 0.1895 0.3698 0.7392; H 0.2340 0.5211 0.7412; H 0.1920 0.5031 0.7870; H 0.4465 0.5245 0.9486; H 0.3504 0.5734 0.9283; H 0.3810 0.6308 0.8783"}, "gas": {"Ta(C5H15N2Si)2Cl3": {"search": "The learned potential OrbMol-v2 relaxed 48 shaken starts, with any groups turned, and no other isomer tried. DFT relaxed the shape that it has in the crystal's start, and the potential's lowest. The first ended lower, by 0.3 kJ/mol.", "ligand_atoms_at_bonding_distance": "Ta has 3 Cl and 4 N", "dipole_D": 4.83, "structure_Å": "Ta -0.435 0.046 -0.501; Cl 1.188 0.999 -2.047; Cl -1.989 0.215 -2.327; Cl -2.305 -0.876 0.756; Si 2.653 -1.673 0.199; Si -0.041 1.394 2.817; N 0.942 -1.338 -0.117; N -0.150 1.251 1.054; N 0.033 -2.088 -0.944; N -0.759 2.163 0.121; C 0.457 -2.406 -2.325; C -0.541 -3.272 -0.283; C 0.083 3.322 -0.220; C -2.156 2.580 0.374; C 3.606 -2.051 -1.375; C 2.789 -3.130 1.378; C 3.338 -0.100 0.948; C 1.312 2.622 3.253; C 0.343 -0.332 3.429; C -1.661 1.956 3.585; H 0.977 -1.546 -2.759; H -0.450 -2.608 -2.911; H 1.109 -3.296 -2.337; H -0.775 -3.028 0.757; H 0.180 -4.108 -0.330; H -1.467 -3.556 -0.802; H -0.264 3.744 -1.174; H 1.121 2.995 -0.330; H 0.001 4.085 0.574; H -2.736 1.725 0.737; H -2.578 2.916 -0.584; H -2.190 3.406 1.102; H 3.448 -1.269 -2.134; H 3.350 -3.025 -1.815; H 4.683 -2.072 -1.134; H 2.202 -2.964 2.295; H 3.839 -3.290 1.670; H 2.430 -4.062 0.913; H 3.158 0.749 0.271; H 4.427 -0.207 1.084; H 2.900 0.138 1.927; H 2.271 2.354 2.784; H 1.464 2.657 4.345; H 1.050 3.641 2.925; H -0.480 -1.013 3.161; H 0.441 -0.322 4.527; H 1.273 -0.740 3.010; H -1.905 3.006 3.364; H -1.577 1.863 4.681; H -2.500 1.324 3.258"}}}, "run_times": ["r²SCAN single point on a molecule, to choose its spin, in VASP (50 atoms): 80 s on 16 vCPUs (AMD EPYC).", "rev-vdW-DF2 relaxation of a crystal and its cell in VASP, 3 runs (400 atoms): 8,105 to 11,213 s each on 32 vCPUs (AMD EPYC, Intel Xeon).", "single points on a crystal, up to r²SCAN+rVV10, in VASP (400 atoms): 3,585 s on 32 vCPUs (AMD EPYC).", "single points on a crystal, up to PBE0, in VASP (400 atoms): 21,629 s on 32 vCPUs (Intel Xeon).", "rev-vdW-DF2 single point on a molecule in its crystal's shape, in VASP, 2 runs (50 atoms): 166 to 205 s each on 16 vCPUs (AMD EPYC).", "a search of a molecule's shapes, with the learned potential OrbMol-v2 (50 atoms): 405 s on 8 vCPUs (AMD EPYC).", "rev-vdW-DF2 relaxation of a molecule in VASP, 2 runs (50 atoms): 1,218 to 1,615 s each on 16 vCPUs (AMD EPYC).", "single points on a molecule, up to r²SCAN+rVV10, in VASP (50 atoms): 628 s on 16 vCPUs (AMD EPYC).", "single points on a molecule, up to PBE0, in VASP (50 atoms): 698 s on 16 vCPUs (AMD EPYC)."]}